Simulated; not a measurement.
{"formula": "NbCo2", "space_group": "Fd-3m", "property": "relaxed structure and ground state", "method": {"name": "AM05", "program": "VASP 6.6.1", "in_general": "The crystal is relaxed with density functional theory in VASP, a plane-wave PAW code, using AM05, a GGA functional, with spin. DFT starts from a learned potential's guess (PET-MAD or PET-OMat) where that lies near the starting structure, and from the starting structure too where the guess goes far. A few collinear magnetic orders are tried wherever a moment survives, and the relaxation keeps the starting symmetry unless such an order lowers it. All this is at 0 K, for perfectly ordered crystals, without zero-point energy, spin–orbit coupling, a Hubbard U or long-range dispersion forces. VASP gives the energies, forces and stresses, and our own optimiser moves the atoms and the cell, with the stress corrected for the finite cutoff."}, "structure": {"origin_choice": 2, "cell": {"a": 6.638}, "sites": [["Nb", "8a", 0.125, 0.125, 0.125], ["Co", "16d", 0.5, 0.5, 0.5]], "relaxed_in": "AM05", "starting_structure": "a measured one from the Crystallography Open Database", "before_relaxation": {"space_group": "Fd-3m", "origin_choice": 2, "cell": {"a": 6.774}, "sites": [["Nb", "8a", 0.125, 0.125, 0.125], ["Co", "16d", 0.5, 0.5, 0.5]]}}, "values": {"volume_Å3_per_atom": 12.19, "density_g_per_cm3": 9.57, "formation_energy_eV_per_atom": -0.199, "band_gap_eV": 0.0, "magnetic_order": "none"}, "measured": ["Measured at an unlisted temperature: a = 6.774 Å (Pargeter and Hume-Rothery, Journal of the Less-Common Metals 12, 366, 1967; COD 1525052). The relaxed volume is 5.9% smaller."], "notes_on_the_results": {"notes": ["Relaxed NbCo₂: space group Fd-3m, 6 atoms in the primitive cell, 12.19 Å³ per atom, 9.57 g/cm³", "Neighbours: Nb has 12 Co at 2.75 Å and 4 Nb at 2.87 Å. Co has 6 Co at 2.35 Å and 6 Nb at 2.75 Å [icosahedron].", "Formation energy: −0.199 eV per atom, from bcc Nb (space group Im-3m) and ferromagnetic hcp Co (space group P6_3/mmc).", "Magnetism: no moments. No lower state came from starting with parallel or opposed spins. The first, coarse run had moments, which died in the relaxation.", "Band gap (AM05): none, so it is a metal. The density of states at the Fermi level, averaged over about 0.1 eV, is 1.49 per eV per atom."]}, "run_times": {"this_calculation": ["VASP, AM05 single point, 10 runs: from 25 s (6 atoms, 432 k-points, light settings) to 5.7 min (12 atoms, 256 k-points, spin-polarised, light settings) on 16 vCPUs (AMD EPYC), summing to 18 min.", "The learned potential PET-OMat, finite-difference Hessian to precondition DFT's relaxation, 2 runs (6 atoms): 7 to 8 s each on 4 vCPUs (AMD EPYC).", "VASP, AM05 relaxation, 2 runs (6 atoms, 7×7×7 k-mesh, spin-polarised): 3.3 min (4 steps) and 3.5 min (3 steps) on 16 vCPUs (AMD EPYC).", "VASP, AM05 single point with band energies (6 atoms, 9×9×9 k-mesh, bands at 68 k-points): 49 s on 16 vCPUs (Intel Xeon).", "Together these used 6.9 vCPU-hours."]}}